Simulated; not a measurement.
{"formula": "C12H6O4·2H2O", "space_group": "P-1", "property": "relaxed structure and formation energy", "method": {"name": "r²SCAN+rVV10", "program": "dft", "known_error": "On molecular and organic crystals with hydrogen in our tests, none with a Hubbard U, it put 14 formation energies 0.1 eV per atom below their measured enthalpies, and made volumes 5% too small, on average. Its competing phases and elements may have used any of our builds. Put on one zero, their energies agreed within 0.13 meV per atom in nine of ten, but about one magnetic run in fifty ended in another state."}, "notes": ["The hull is built from a list of measured and predicted phases of these elements, in the same method. Most of those were relaxed by a learned potential and then loosely by DFT, which in a few left the potential's cell as it was.", "The formation energy leaves out zero-point energy, which matters with so much hydrogen.", "The cohesive energy is relative to free atoms, and not to free molecules.", "An organic compound can lie far above the hull and still keep, since its bonds change only over high barriers.", "A label such as C1 counts that element's sites, in the structure's order.", "The formation energy is relative to graphite, H₂ molecules and O₂ molecules.", "Our list of phases has no other structure of this formula, so none was compared.", "In a crystal of molecules, the gap in r²SCAN+rVV10 was typically 35 to 45% narrower than by G₀W₀ in our tests."], "values": {"formation_energy_eV_per_atom": -0.352, "energy_above_hull_meV_per_atom": 294, "cohesive_energy_eV_per_atom": 5.1, "band_gap_eV": 2.79, "gap_is_direct": false, "least_direct_gap_eV": 2.98, "density_g_per_cm3": 1.54, "volume_Å3_per_atom": 9.64, "magnetic_order": "none", "dimensions_of_bonding": 0, "is_polar": false, "nearest_neighbours_Å": {"H–O": 0.97, "C–H": 1.08, "C–C": 1.21, "C–O": 1.24}, "neighbours": {"C1 and C2": "1 H at 1.08 Å and 2 C at 1.38 to 1.40 Å (C–C–C 120°)", "C3": "3 C (2 at 1.40 and 1 at 1.41 Å)", "C4 and C6": "2 C (1 at 1.21 and 1 at 1.41 to 1.43 Å) (178 to 179° apart)", "C5": "2 O at 1.24 and 1.30 Å and 1 C at 1.43 Å", "H1 and H3": "1 O at 0.97 to 0.98 Å, facing 1 O at 1.79 to 1.82 Å (O–H···O 158 to 171°)", "H2 and H4": "1 C at 1.08 Å", "H5": "1 O at 1.04 Å, facing 1 O at 1.47 Å (O–H···O 165°)", "O1": "2 H at 0.97 and 0.98 Å (106° apart)", "O2": "1 C at 1.24 Å", "O3": "1 H at 1.04 Å and 1 C at 1.30 Å"}, "lowest_mixture_of_other_formulas": [{"formula": "H2O", "space_group": "R-3", "share_of_atoms": 0.536, "formation_energy_eV_per_atom": -1.067, "structure_is_from": "the Materials Project"}, {"formula": "C", "share_of_atoms": 0.411}, {"formula": "CO2", "space_group": "Pa-3", "share_of_atoms": 0.054, "formation_energy_eV_per_atom": -1.384, "structure_is_from": "the Materials Project"}], "energy_above_that_mixture_meV_per_atom": 294}, "measured": ["Measured at an unlisted temperature: a = 3.781 Å, b = 6.135 Å, c = 13.368 Å, α = 101.93°, β = 93.52° and γ = 93.51° (Saravanakumar et al., CrystEngComm, 2009; COD 7200493). The relaxed volume is 10.6% smaller. In the measured cell, the relaxed fractional coordinates put the farthest atom 0.32 Å from its measured place. One C atom's 2 nearest O in the measured crystal lie at a mean of 1.24 Å, and in the relaxed one the same atoms lie at a mean of 1.27 Å. Either the calculation or the measurement may be at fault, since published coordinates are often much less sure than the cell.", "Measured: volume 10.78 Å³/atom (293 K, diffraction)."], "structure": {"cell": {"a": 3.609, "b": 6.086, "c": 12.569, "alpha": 100.31, "beta": 87.88, "gamma": 96.18}, "sites": [["C", "2i", 0.0366, 0.4553, 0.1042], ["C", "2i", 0.1161, 0.7119, 0.9758], ["C", "2i", 0.153, 0.6696, 0.0809], ["C", "2i", 0.2993, 0.8409, 0.1642], ["C", "2i", 0.4363, 0.842, 0.677], ["C", "2i", 0.4171, 0.9873, 0.237], ["H", "2i", -0.022, 0.2804, 0.5143], ["H", "2i", 0.0698, 0.4239, 0.185], ["H", "2i", 0.1958, 0.1701, 0.5916], ["H", "2i", 0.2098, 0.8761, 0.9571], ["H", "2i", 0.3481, 0.5152, 0.6331], ["O", "2i", 0.117, 0.3135, 0.5812], ["O", "2i", 0.2674, 0.8879, 0.6014], ["O", "2i", 0.496, 0.6397, 0.6874]], "relaxed_in": "r²SCAN+rVV10", "before_relaxation": {"source": "a measured one from the Crystallography Open Database", "space_group": "P-1", "cell": {"a": 3.781, "b": 6.135, "c": 13.368, "alpha": 101.93, "beta": 93.52, "gamma": 93.51}, "sites": [["C", "2i", 0.031, 0.4672, 0.0995], ["C", "2i", 0.1247, 0.7003, 0.978], ["C", "2i", 0.1562, 0.6696, 0.0782], ["C", "2i", 0.3139, 0.8445, 0.16], ["C", "2i", 0.4008, 0.8391, 0.687], ["C", "2i", 0.4417, 0.9889, 0.2288], ["H", "2i", 0.035, 0.292, 0.5091], ["H", "2i", 0.0529, 0.4454, 0.1664], ["H", "2i", 0.206, 0.17, 0.584], ["H", "2i", 0.2095, 0.8349, 0.9634], ["H", "2i", 0.3319, 0.5493, 0.654], ["O", "2i", 0.1446, 0.3099, 0.5749], ["O", "2i", 0.249, 0.8812, 0.6127], ["O", "2i", 0.4391, 0.6407, 0.7013]]}}, "notes_on_the_results": {"notes": ["DFT reaches this structure both by itself and after a learned potential has taken the relaxation's first steps. No distortion of lower symmetry was looked for, except any that an order of spins or orbitals brings, so the crystal may be unstable against one.", "Its volume ends 11% smaller than in the measured structure from which it began. The calculation leaves out thermal and zero-point expansion.", "The strongest bonds, judged by their lengths, form separate C₁₂H₆O₄ and H₂O groups, and the shortest contact between those is H–O at 1.47 Å. Between atoms other than H it is O–O at 2.49 Å.", "No moments survive from a start with parallel spins.", "The band gap is indirect, from a point near k = (0.14, −0.38, 0.38) to the zone-boundary point k = (0.5, −0.5, 0.5). The least direct gap lies at the zone-boundary point k = (0, 0, 0.5). Here k is in the reciprocal axes of the conventional cell."]}, "run_times": {"relaxation_and_ground_state": ["The learned potential PET-MAD, first guess at the structure, which DFT may not use (28 atoms): 17 s on 4 vCPUs (Intel Xeon).", "r²SCAN+rVV10 single point, 2 runs (28 atoms, 36 k-points, spin-polarised): 6 to 7 s each on 16 vCPUs (AMD EPYC).", "r²SCAN+rVV10 relaxation, 5 runs (28 atoms): from 5 s (36 k-points, 2 steps) to 16 s (36 k-points, 15 steps) on 16 vCPUs (AMD EPYC), summing to 56 s.", "r²SCAN+rVV10 single point with band energies, 3 runs (28 atoms, 36 k-points): from 6 s (bands at 143 k-points) to 8 s (bands at 74 k-points) on 16 vCPUs (AMD EPYC), summing to 20 s.", "Together these used 25 vCPU-minutes."]}}